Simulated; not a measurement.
{"formula": "LaSc3Zn4", "space_group": "P4/mmm", "property": "relaxed structure and formation energy", "method": {"name": "r²SCAN", "program": "dft", "known_error": "On alloys and other crystals with few anions or none in our tests, it missed measured formation enthalpies by 0.05 eV per atom and volumes by 1.5% on average. Its competing phases and elements may have used any of our builds. Put on one zero, their energies agreed within 0.13 meV per atom in nine of ten, but about one magnetic run in fifty ended in another state."}, "notes": ["A learned potential took the relaxation's first steps, and DFT finished it. No distortion of lower symmetry was looked for, except any that an order of spins or orbitals brings, so the crystal may be unstable against one.", "The hull is built from a list of measured and predicted phases of these elements, in the same method. Most of those were relaxed by a learned potential and then loosely by DFT, which in a few left the potential's cell as it was.", "In our tests the cohesive energies of 22 transition metals missed by 0.4 eV per atom on average, and a compound carries its elements' errors in proportion.", "The states at the Fermi level are averaged over about 0.1 eV.", "A label such as Sc1 counts that element's sites, in the structure's order.", "The formation energy is relative to double hcp La, hcp Sc (ferromagnetic in r²SCAN, unlike the real metal; the moments lower that metal by about 40 meV per Sc atom) and hcp Zn.", "Our list of phases has no other structure of this formula, so none was compared."], "caution": "Some of these results are doubtful; see the notes after them.", "structure": {"cell": {"a": 4.867, "c": 6.938}, "sites": [["La", "1a", 0, 0, 0], ["Sc", "1b", 0, 0, 0.5], ["Sc", "1c", 0.5, 0.5, 0], ["Sc", "1d", 0.5, 0.5, 0.5], ["Zn", "4i", 0, 0.5, 0.2822]], "relaxed_in": "r²SCAN", "before_relaxation": {"source": "a calculated one from the Alexandria database", "space_group": "P4/mmm", "cell": {"a": 4.87, "c": 7.019}, "sites": [["La", "1a", 0, 0, 0], ["Sc", "1b", 0, 0, 0.5], ["Sc", "1c", 0.5, 0.5, 0], ["Sc", "1d", 0.5, 0.5, 0.5], ["Zn", "4i", 0, 0.5, 0.2789]]}}, "values": {"formation_energy_eV_per_atom": -0.324, "energy_above_hull_meV_per_atom": 64, "cohesive_energy_eV_per_atom": 3.06, "band_gap_eV": 0.0, "states_at_fermi_level_per_eV_per_atom": 0.88, "unenhanced_sommerfeld_coefficient_mJ_per_K2_per_mol_of_atoms": 2.07, "density_g_per_cm3": 5.41, "volume_Å3_per_atom": 20.54, "magnetic_order": "ferromagnetic", "kind_of_order_is_decided_in_this_method": false, "net_moment_μB_per_formula_unit": 0.53, "dimensions_of_bonding": 3, "is_polar": false, "nearest_neighbours_Å": {"Sc–Zn": 2.86, "La–Zn": 3.12}, "neighbours": {"La": "8 Zn at 3.12 Å and 6 Sc (4 at 3.44 and 2 at 3.47 Å)", "Sc1": "8 Zn at 2.86 Å, 4 Sc at 3.44 Å and 2 La at 3.47 Å", "Sc2": "8 Zn at 3.12 Å, 4 La at 3.44 Å and 2 Sc at 3.47 Å", "Sc3": "8 Zn at 2.86 Å and 6 Sc (4 at 3.44 and 2 at 3.47 Å)", "Zn": "6 Sc (4 at 2.86 and 2 at 3.12 Å), 1 Zn at 3.02 Å and 2 La at 3.12 Å"}, "lowest_mixture_of_other_formulas": [{"formula": "ScZn", "space_group": "Pm-3m", "share_of_atoms": 0.75, "formation_energy_eV_per_atom": -0.407, "structure_is_from": "the Materials Project"}, {"formula": "LaZn", "space_group": "Pm-3m", "share_of_atoms": 0.25, "formation_energy_eV_per_atom": -0.329, "structure_is_from": "the Materials Project"}], "energy_above_that_mixture_meV_per_atom": 64}, "notes_on_the_results": {"notes": ["The magnetic order is undecided, since the lowest states are too close to rank with confidence. DFT often gives a metal weak moments that the real one lacks, so this one's may not be real."]}, "run_times": {"relaxation_and_ground_state": ["The learned potential PET-MAD, first guess at the structure, which DFT may not use (8 atoms): 19 s on 4 vCPUs (AMD EPYC).", "r²SCAN single point, 12 runs: from 9 s (8 atoms, 245 k-points, light settings) to 42 s (16 atoms, 96 k-points, spin-polarised, light settings) on 4 vCPUs (Intel Xeon), summing to 4.2 min.", "r²SCAN single point, 2 runs (16 atoms, spin-polarised, light settings): 55 s (96 k-points) and 58 s (128 k-points) on 16 vCPUs (Intel Xeon).", "r²SCAN relaxation (8 atoms, 256 k-points, spin-polarised, 5 steps): 23 s on 16 vCPUs (Intel Xeon).", "r²SCAN single point with band energies (8 atoms, 490 k-points, bands at 129 k-points, spin-polarised): 20 s on 16 vCPUs (Intel Xeon).", "Together these used 60 vCPU-minutes."]}}